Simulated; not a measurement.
{"formula": "Mn2FeIrP2", "space_group": "Pmc2_1", "property": "altermagnetism and spin splitting", "method": {"name": "r²SCAN", "program": "dft", "known_error": "Its classing of a given order agreed with a second analysis for all 137 antiferromagnets in our tests, so it is as sure as the calculated order and structure."}, "notes": ["These values belong to the calculated collinear order, which may well not be the real one, and another order would have others.", "The values leave out spin–orbit coupling.", "The remaining notes are on the crystal's structure and ground state.", "r²SCAN puts the magnetic metals Cr, Fe and Co too low in energy beside many of their compounds, so one that has been made can seem unstable, most of all where that element is among its competing phases.", "r²SCAN can give a metal moments that are too large, or that the real one lacks, and can choose the wrong order.", "r²SCAN's large moments on Mn made several metals' volumes over 5% too large in our tests."], "structure": {"cell": {"a": 3.706, "b": 6.817, "c": 6.116}, "sites": [["Mn", "2a", 0, 0.0775, 0], ["Mn", "2b", 0.5, 0.4199, 0.0429], ["Fe", "2a", 0, 0.318, 0.3729], ["Ir", "2b", 0.5, 0.1841, 0.6737], ["P", "2a", 0, 0.3869, 0.7397], ["P", "2b", 0.5, 0.1403, 0.2918]], "relaxed_in": "r²SCAN", "starting_structure": "a calculated one, made by putting other elements into a structure from the Materials Project or the Crystallography Open Database and relaxing it with the learned potential PET-OMat"}, "values": {"is_altermagnet": false, "largest_spin_moment_within_a_sphere_μB": 3.71, "best_other_order_less_best_altermagnet_meV_per_magnetic_atom": -56}, "ground_state": {"method": "r²SCAN", "program": "dft", "energy_above_hull_meV_per_atom": 19, "magnetic_order": "antiferromagnetic"}, "notes_on_the_results": {"notes": ["In the calculated order, spins are parallel out to 2.81 Å, and opposed in all of the Fe–Mn2 pairs at 2.83 Å and in all of the Mn1–Mn2 pairs at 2.99 Å. An element's sites are numbered as they come in the structure. The real crystal's pattern can be another.", "It isn't an altermagnet, since a translation takes one spin's atoms to the other's, which makes the two spins' bands the same at every k-point. Of the orders that were searched, the best altermagnet lies 56 meV per Mn or Fe atom higher. That compares the best order of each sort on the structure and k-points of the search's rougher runs, and so leaves out what each gains by relaxing."]}}